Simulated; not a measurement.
{"material": "amorphous AlN", "defect": "Sn in place of Al", "method": "These results are calculated by density functional theory, in the hybrid HSE06 unless a key names another functional. The film is modelled by 6 periodic cells, with no surface, which were chosen from 12 for a low energy and a wide gap. First the learned potential PET-MAD-S 1.6 quenched them from the melt at about 100 K/ps, with springs to keep hot anions from pairing. r²SCAN then aged each by keeping whichever of over 100 local disturbances lowered it, and r²SCAN+rVV10 relaxed it to zero stress. Plain r²SCAN then relaxed its atoms once more. Each site is a random Al atom of a cell. The film only relaxes about the defect, and isn't melted or annealed with it, so an impurity that was there during growth may be bonded otherwise. Our plane-wave PAW DFT code relaxed each charge at fixed volume and spin, first in r²SCAN (500 eV) from distorted starts and from the neighbouring charges' structures, and then in HSE06 (450 eV) from the best of those, at the k-point (¼, ¼, ¼), with Γ too for the band edges. Spin–orbit coupling and zero-point motion are left out. Charged cells have Kumagai and Oba's correction, and vertical levels that of Gake et al., both in our own code, with the film's dielectric constants from perturbation theory in r²SCAN, at Γ in one to three of its cells.", "known_error": "In our tests, mostly on vacancies, H and main-group guests in oxides and nitrides, a site's thermodynamic level in HSE06 moved by 0.05 eV in VASP at the same structures (root mean square), by 0.2 in a cell four times as large, and by 0.2 with 60% more starts, which moved a mean of six sites by 0.1. Most hardly moved, and a few by 1 eV or more. Those starts moved HSE06's vertical levels by 0.4 eV, and formation energies in both HSE06 and r²SCAN by 0.2, apart from two sites in Si₃N₄. Where we compared them, HSE06's gaps of such cells lay from about 1.5 eV under measured ones (SiO₂ and AlN) to about 1 over (Nb₂O₅), so whether a level near an edge is in a real film's gap isn't settled.", "check_against_measurements": "We found no measured level of an identified defect in an amorphous nitride. In HSE06, eleven vertical levels in amorphous oxides were 0.9 eV from measured absorption, photoemission and detrapping energies (root mean square), which misses our bar of 0.6, though an absorption also has the attraction that these leave out. The error in a change was 1.2 eV, against 2.1 for predicting none. HSE06's thermodynamic levels in two silicate glasses failed against redox potentials in melts: under 80% of pairs were in order, and changes were worse than predicting none. A melt compensates each charge and these cells don't, and the errors follow the defect's charge, by about 1 eV for each unit.", "definitions": "A level is the Fermi level at which two relaxed charges are equal in energy, whatever barrier lies between them. A vertical level keeps the atoms of its first charge, and has no attraction between electron and hole. Each method's edges are its own highest filled and lowest empty levels of the same cell with nothing added. They can be tail states, and they and the film's own traps can lie on the miscoordinated atoms that a fast quench leaves. U is the level at which a charge gains an electron less that at which it loses one. It is given only at sites where every carrier is on or beside the defect, and the spin on the Sn changes in both steps with no bond between anions made or broken, so its mean needn't be the difference of the mean levels. A carrier counts as spread if under about half of it lies in a sphere of 15 atoms' volume. So small a cell can't hold a shallow, hydrogen-like state. A state with no unpaired electron is spin-restricted. Each method has its own state of each charge, which is the lowest that it found, except that one with a spread carrier has to be 0.7 eV lower to count, and one with a carrier trapped elsewhere 0.5 eV. Charges that weren't tried can be lower, as the film itself can trap further carriers. A bond is any contact within 0.45 Å of the covalent radii's sum that no third atom bridges at over 80°. Formation energies have the Fermi level at the method's own valence edge, and exchange atoms with grey Sn and fcc Al. They leave out what the glass itself gained, where undoing the defect shows a gain. If the Sn held all the change, its formal valence would be the charge plus 3.", "charges_tried": ["+1", "0", "−1"], "sites": 6, "levels": [{"charges": "+1/0", "above_valence_edge_in_hse06_ev": {"mean": 2.31, "standard_deviation": 0.4, "sites": 6}, "below_conduction_edge_in_hse06_ev": {"mean": 1.21, "standard_deviation": 0.34, "sites": 6}, "above_valence_edge_by_site_in_hse06_ev": [2.72, 2.04, 2.0, 2.71, 2.57, 1.82], "above_valence_edge_in_r2scan_ev": {"mean": 1.65, "standard_deviation": 0.41, "sites": 6}}, {"charges": "0/−1", "above_valence_edge_in_hse06_ev": {"mean": 1.94, "standard_deviation": 0.7, "sites": 6}, "below_conduction_edge_in_hse06_ev": {"mean": 1.58, "standard_deviation": 0.65, "sites": 6}, "above_valence_edge_by_site_in_hse06_ev": [2.57, 2.05, 0.86, 2.23, 2.6, 1.33], "above_valence_edge_in_r2scan_ev": {"mean": 1.39, "standard_deviation": 0.7, "sites": 6}}, {"charges": "+1/−1", "above_valence_edge_in_hse06_ev": {"mean": 2.12, "standard_deviation": 0.53, "sites": 6}, "below_conduction_edge_in_hse06_ev": {"mean": 1.39, "standard_deviation": 0.48, "sites": 6}, "above_valence_edge_by_site_in_hse06_ev": [2.65, 2.04, 1.43, 2.47, 2.59, 1.57], "above_valence_edge_in_r2scan_ev": {"mean": 1.52, "standard_deviation": 0.53, "sites": 6}}], "vertical_levels": [{"from_charge": "+1", "to_charge": "0", "above_valence_edge_in_hse06_ev": {"mean": 3.31, "standard_deviation": 0.41, "sites": 3}, "below_conduction_edge_in_hse06_ev": {"mean": 0.25, "standard_deviation": 0.27, "sites": 3}, "above_valence_edge_by_site_in_hse06_ev": [3.77, 3.19, null, null, null, 2.97], "notes_on_hse06": ["At 1 of the 6 sites it lies within the conduction band.", "At 3 of the 6 sites there is no value, as a carrier lay away from the defect, the orbital nearest the gap wasn't the defect's, the changed state wasn't found on it, or a calculation failed. The mean leaves such sites out."]}, {"from_charge": "0", "to_charge": "+1", "above_valence_edge_in_hse06_ev": {"mean": 0.97, "standard_deviation": 0.49, "sites": 6}, "below_conduction_edge_in_hse06_ev": {"mean": 2.55, "standard_deviation": 0.44, "sites": 6}, "above_valence_edge_by_site_in_hse06_ev": [1.57, 0.91, 0.46, 1.04, 1.44, 0.37]}, {"from_charge": "0", "to_charge": "−1", "above_valence_edge_in_hse06_ev": {"mean": 3.17, "standard_deviation": 0.5, "sites": 6}, "below_conduction_edge_in_hse06_ev": {"mean": 0.35, "standard_deviation": 0.47, "sites": 6}, "above_valence_edge_by_site_in_hse06_ev": [3.72, 3.19, 2.83, 3.15, 3.68, 2.43], "notes_on_hse06": ["At 1 of the 6 sites it lies within the conduction band."]}, {"from_charge": "−1", "to_charge": "0", "above_valence_edge_in_hse06_ev": {"mean": 0.88, "standard_deviation": 0.62, "sites": 6}, "below_conduction_edge_in_hse06_ev": {"mean": 2.64, "standard_deviation": 0.58, "sites": 6}, "above_valence_edge_by_site_in_hse06_ev": [1.17, 0.8, 0.0, 1.46, 1.5, 0.32], "notes_on_hse06": ["At 1 of the 6 sites it lies within the valence band."]}], "u_by_charge_in_hse06_ev": {"0": {"mean": -0.37, "standard_deviation": 0.44, "sites": 6}}, "states_in_hse06": [{"charge": "+1", "sites_where_it_is_the_lowest_of_the_charges_tried_somewhere_in_the_gap": 6, "sites_by_unpaired_electrons": {"0": 6}, "bonds_of_the_added_Sn": {"N": {"mean_number": 4.0, "mean_length_angstrom": 2.05}}, "formation_energy_in_r2scan_ev": {"mean": 3.17, "standard_deviation": 0.77, "sites": 6}}, {"charge": "0", "sites_by_where_its_carriers_lie": {"on or beside the defect": 6}, "sites_where_it_is_the_lowest_of_the_charges_tried_somewhere_in_the_gap": 2, "sites_by_unpaired_electrons": {"1": 6}, "sites_by_element_with_most_spin": {"Sn": 6}, "spin_on_the_added_Sn_where_the_state_has_unpaired_electrons": {"mean": 0.32, "standard_deviation": 0.02, "sites": 6}, "bonds_of_the_added_Sn": {"N": {"mean_number": 4.0, "mean_length_angstrom": 2.18}, "Al": {"mean_number": 0.3, "mean_length_angstrom": 2.6}}, "formation_energy_in_r2scan_ev": {"mean": 4.81, "standard_deviation": 0.83, "sites": 6}}, {"charge": "−1", "sites_by_where_its_carriers_lie": {"on or beside the defect": 6}, "sites_where_it_is_the_lowest_of_the_charges_tried_somewhere_in_the_gap": 6, "sites_by_unpaired_electrons": {"0": 6}, "bonds_of_the_added_Sn": {"N": {"mean_number": 3.2, "mean_length_angstrom": 2.19}, "Al": {"mean_number": 1.0, "mean_length_angstrom": 2.74}}, "formation_energy_in_r2scan_ev": {"mean": 6.21, "standard_deviation": 1.11, "sites": 6}}], "film": {"cells": 6, "atoms_in_a_cell": {"Al": 54, "N": 54}, "atoms_of_all_its_cells_by_number_of_bonds_in_r2scan": {"Al": {"3": 6, "4": 301, "5": 17}, "N": {"3": 14, "4": 291, "5": 19}}, "density_in_r2scan_rvv10_g_per_cm3": 3.12, "static_dielectric_constant_in_r2scan": 9.81, "electronic_dielectric_constant_in_r2scan": 4.37, "gap_in_hse06_ev": 3.52, "gap_in_r2scan_ev": 2.77, "cells_found_to_trap_one_hole_stably_with_nothing_added_in_hse06": "6 of 6", "level_of_that_hole_above_valence_edge_in_hse06_ev": {"mean": 0.6, "standard_deviation": 0.09, "sites": 6}, "cells_found_to_trap_one_electron_stably_with_nothing_added_in_hse06": "5 of 6", "level_of_that_electron_above_valence_edge_in_hse06_ev": {"mean": 3.32, "standard_deviation": 0.23, "sites": 6}}, "run_times": ["a batch of r²SCAN relaxations in our DFT code, 81 runs (108 atoms): 9 to 580 s each on 16 vCPUs (AMD EPYC, Intel Xeon).", "a batch of r²SCAN single points in our DFT code, 6 runs (108 atoms): 7 to 10 s each on 16 vCPUs (AMD EPYC).", "a batch of HSE06 relaxations in our DFT code, 31 runs (108 atoms): 34 to 228 s each on 16 vCPUs (AMD EPYC).", "a batch of HSE06 single points in our DFT code, 12 runs (108 atoms): 16 to 355 s each on 16 vCPUs (AMD EPYC)."]}